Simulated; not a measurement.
{"formula": "Ba2CoGe2O7", "space_group": "P-42_1m", "property": "phonon spectrum", "method": {"name": "harmonic phonons by finite displacements in r²SCAN+U", "program": "The DFT code for the forces and phonopy 4.13 for the interpolation, with our own scripts for the force constants and sums", "known_error": "In our tests of r²SCAN on magnetic insulators, mostly with a U, the highest optical frequency at Γ, without any longitudinal shift, was typically 1% from the measured one and at worst 35% (17 crystals), and the entropy, which lacks the spins' part, up to 22% too low (4)."}, "notes": ["The force constants are from frozen waves at 6 distinct wavevectors, on a superlattice that is at least 11 Å across.", "The LO–TO splitting is from Born charges and ε∞ found by perturbation theory with PBEsol+U, on the crystal as relaxed in PBEsol+U, with a U of 3.32 eV on Co, so the longitudinal modes and the highest frequency are less sure than the rest.", "The optical frequencies at Γ are without the shift of the longitudinal modes.", "The sums over the modes are given whether or not the crystal survives to each temperature, and leave out anharmonicity, thermal expansion and the spins' part.", "An instability between the calculated wavevectors could be missed, as could a weak one to a uniform strain.", "The Debye temperature is that of a Debye spectrum with the same mean frequency, and can lie far from the usual one, which rests on the sound waves.", "The dispersion's lines are in the reciprocal axes of the conventional cell, and run from Γ up to the wave that doubles the primitive cell. A point with * is interpolated, which is least sure for the lowest branches, and can make a real mode imaginary. At ζ = 0 the longitudinal modes have their shift for that direction.", "The remaining notes are on the crystal's structure and ground state.", "In our tests on oxides, the gap in r²SCAN with a U missed measured ones by 0.5 eV on average, and was about as often too wide as too narrow.", "r²SCAN+U can choose the wrong magnetic order, or give one to a crystal that really has none."], "values": {"has_imaginary_modes": false, "highest_frequency_cm-1": 846, "optical_frequencies_at_gamma_cm-1": [53, 66, 66, 87, 90, 92, 92, 103, 103, 106, 111, 111, 122, 122, 125, 128, 146, 147, 151, 151, 157, 157, 177, 180, 180, 202, 208, 222, 222, 224, 225, 241, 250, 250, 273, 273, 273, 297, 299, 307, 307, 358, 391, 391, 398, 405, 413, 413, 427, 441, 461, 468, 468, 487, 500, 686, 686, 690, 690, 701, 752, 759, 759, 759, 763, 765, 776, 838, 838], "highest_longitudinal_frequency_at_gamma_cm-1": 846, "frequencies_at_zone_boundary_cm-1": {"X": [47, 47, 48, 48, 75, 75, 81, 81, 86, 86, 97, 97, 109, 109, 121, 121, 122, 122, 142, 142, 145, 145, 163, 163, 171, 171, 181, 181, 196, 196, 214, 214, 223, 223, 250, 250, 261, 261, 264, 264, 310, 310, 333, 333, 386, 386, 399, 399, 405, 405, 428, 428, 453, 453, 467, 467, 494, 494, 687, 687, 696, 696, 750, 750, 754, 754, 764, 764, 773, 773, 842, 842], "M": [55, 55, 65, 65, 68, 68, 71, 71, 90, 90, 94, 94, 109, 109, 118, 118, 124, 124, 149, 149, 149, 149, 157, 157, 164, 164, 179, 179, 190, 190, 217, 217, 222, 222, 245, 245, 258, 258, 283, 283, 308, 308, 323, 323, 394, 394, 397, 397, 407, 407, 419, 419, 458, 458, 467, 467, 494, 494, 688, 688, 698, 698, 751, 751, 751, 751, 767, 767, 773, 773, 841, 841], "Z": [58, 58, 58, 66, 66, 75, 79, 80, 80, 90, 90, 92, 110, 111, 111, 117, 117, 121, 121, 130, 132, 134, 157, 157, 168, 177, 177, 178, 200, 202, 204, 222, 222, 225, 247, 247, 264, 280, 293, 293, 293, 301, 310, 310, 367, 369, 369, 379, 399, 412, 412, 430, 443, 461, 473, 473, 509, 530, 687, 687, 688, 688, 706, 752, 755, 758, 767, 767, 782, 817, 834, 834], "R": [59, 59, 70, 70, 72, 72, 83, 83, 89, 89, 97, 97, 101, 101, 103, 103, 121, 121, 130, 130, 141, 141, 159, 159, 169, 169, 178, 178, 194, 194, 203, 203, 222, 222, 253, 253, 266, 266, 288, 288, 308, 308, 327, 327, 352, 352, 380, 380, 406, 406, 424, 424, 450, 450, 474, 474, 517, 517, 687, 687, 698, 698, 727, 727, 753, 753, 772, 772, 795, 795, 834, 834], "A": [64, 64, 68, 68, 70, 70, 79, 79, 90, 90, 93, 93, 104, 104, 109, 109, 116, 116, 146, 146, 152, 152, 152, 152, 154, 154, 179, 179, 192, 192, 206, 206, 216, 216, 247, 247, 277, 277, 285, 285, 309, 309, 323, 323, 362, 362, 374, 374, 407, 407, 425, 425, 446, 446, 479, 479, 515, 515, 687, 687, 701, 701, 740, 740, 742, 742, 776, 776, 790, 790, 834, 834]}, "dispersion_cm-1": {"(ζ, 0, 0)": {"ζ = 0": [0, 0, 0, 53, 66, 66, 87, 90, 92, 95, 103, 106, 110, 111, 112, 122, 122, 125, 128, 146, 147, 151, 151, 157, 161, 177, 180, 187, 202, 208, 222, 224, 225, 227, 241, 250, 251, 273, 273, 274, 297, 299, 307, 358, 368, 391, 398, 398, 405, 413, 427, 428, 441, 461, 467, 468, 487, 500, 686, 689, 690, 701, 743, 752, 759, 759, 761, 763, 765, 776, 838, 846], "ζ = 1/4*": [25, 27, 46, 56, 63, 70, 81, 85, 91, 92, 100, 105, 107, 107, 115, 120, 126, 128, 131, 144, 147, 151, 155, 157, 165, 173, 182, 184, 204, 207, 212, 214, 222, 232, 245, 250, 254, 263, 268, 272, 304, 308, 316, 347, 377, 390, 397, 401, 403, 410, 428, 428, 445, 459, 467, 468, 489, 499, 687, 688, 692, 700, 746, 752, 756, 756, 763, 764, 769, 775, 839, 845], "ζ = 1/2": [47, 47, 48, 48, 75, 75, 81, 81, 86, 86, 97, 97, 109, 109, 121, 121, 122, 122, 142, 142, 145, 145, 163, 163, 171, 171, 181, 181, 196, 196, 214, 214, 223, 223, 250, 250, 261, 261, 264, 264, 310, 310, 333, 333, 386, 386, 399, 399, 405, 405, 428, 428, 453, 453, 467, 467, 494, 494, 687, 687, 696, 696, 750, 750, 754, 754, 764, 764, 773, 773, 842, 842]}, "(ζ, ζ, 0)": {"ζ = 0": [0, 0, 0, 53, 66, 66, 87, 90, 92, 95, 103, 106, 110, 111, 112, 122, 122, 125, 128, 146, 147, 151, 151, 157, 161, 177, 180, 187, 202, 208, 222, 224, 225, 227, 241, 250, 251, 273, 273, 274, 297, 299, 307, 358, 368, 391, 398, 398, 405, 413, 427, 428, 441, 461, 467, 468, 487, 500, 686, 689, 690, 701, 743, 752, 759, 759, 761, 763, 765, 776, 838, 846], "ζ = 1/4*": [33, 36, 59, 62, 66, 69, 77, 82, 89, 91, 94, 101, 103, 116, 117, 118, 124, 130, 136, 140, 150, 153, 154, 158, 160, 175, 175, 188, 191, 211, 213, 213, 223, 226, 248, 251, 252, 258, 267, 280, 307, 312, 315, 338, 384, 392, 397, 401, 402, 410, 422, 426, 449, 460, 467, 467, 491, 497, 686, 689, 693, 700, 747, 752, 754, 755, 764, 765, 770, 775, 839, 844], "ζ = 1/2": [55, 55, 65, 65, 68, 68, 71, 71, 90, 90, 94, 94, 109, 109, 118, 118, 124, 124, 149, 149, 149, 149, 157, 157, 164, 164, 179, 179, 190, 190, 217, 217, 222, 222, 245, 245, 258, 258, 283, 283, 308, 308, 323, 323, 394, 394, 397, 397, 407, 407, 419, 419, 458, 458, 467, 467, 494, 494, 688, 688, 698, 698, 751, 751, 751, 751, 767, 767, 773, 773, 841, 841]}, "(0, 0, ζ)": {"ζ = 0": [0, 0, 0, 53, 66, 66, 87, 90, 92, 92, 103, 103, 106, 111, 111, 122, 122, 125, 142, 146, 150, 151, 151, 157, 157, 180, 180, 202, 204, 208, 222, 222, 225, 225, 241, 250, 250, 273, 273, 274, 297, 299, 307, 307, 358, 391, 391, 398, 406, 413, 413, 427, 441, 464, 467, 467, 500, 530, 686, 686, 690, 690, 701, 752, 759, 759, 759, 765, 776, 813, 838, 838], "ζ = 1/4*": [37, 37, 55, 66, 66, 72, 83, 85, 88, 88, 100, 100, 109, 109, 109, 113, 116, 120, 127, 138, 138, 146, 157, 157, 165, 179, 179, 192, 197, 204, 215, 222, 222, 226, 249, 249, 263, 271, 282, 282, 294, 301, 309, 309, 361, 380, 380, 394, 399, 412, 412, 429, 442, 463, 470, 470, 505, 530, 686, 686, 689, 689, 703, 752, 759, 760, 763, 763, 779, 815, 836, 836], "ζ = 1/2": [58, 58, 58, 66, 66, 75, 79, 80, 80, 90, 90, 92, 110, 111, 111, 117, 117, 121, 121, 130, 132, 134, 157, 157, 168, 177, 177, 178, 200, 202, 204, 222, 222, 225, 247, 247, 264, 280, 293, 293, 293, 301, 310, 310, 367, 369, 369, 379, 399, 412, 412, 430, 443, 461, 473, 473, 509, 530, 687, 687, 688, 688, 706, 752, 755, 758, 767, 767, 782, 817, 834, 834]}}, "density_of_states": {"bin_width_cm-1": 50, "percent_of_modes": [1, 15, 14, 11, 8, 7, 5, 6, 7, 5, 2, 0, 0, 5, 3, 8, 3]}, "mean_frequency_cm-1": 331, "mean_frequency_by_element_cm-1": {"Ba": 99, "Co": 206, "Ge": 293, "O": 426}, "debye_temperature_of_the_mean_frequency_K": 635, "widest_gap_cm-1": 156, "branch_groups": [{"branches": 34, "range_cm-1": [0, 234], "kinetic_energy_percent": {"Ba": 35, "O": 32, "Ge": 20, "Co": 13}}, {"branches": 18, "range_cm-1": [241, 430], "kinetic_energy_percent": {"O": 79, "Ge": 14}}, {"branches": 4, "range_cm-1": [441, 479], "kinetic_energy_percent": {"O": 79, "Ge": 16}}, {"branches": 2, "range_cm-1": [487, 530], "kinetic_energy_percent": {"O": 82, "Ge": 15}}, {"branches": 12, "range_cm-1": [686, 817], "kinetic_energy_percent": {"O": 85, "Ge": 14}}, {"branches": 2, "range_cm-1": [834, 846], "kinetic_energy_percent": {"O": 96}}], "zero_point_energy_meV_per_atom": 61.6, "vibrational_free_energy_meV_per_atom": {"50 K": 61, "100 K": 59, "200 K": 46, "298 K": 25, "600 K": -76, "1000 K": -265}, "vibrational_entropy_J_per_K_mol_atoms": {"50 K": 2.5, "100 K": 7.6, "200 K": 16.8, "298 K": 24.0, "600 K": 39.1, "1000 K": 51.2}, "isochoric_heat_capacity_J_per_K_mol_atoms": {"50 K": 4.8, "100 K": 10.2, "200 K": 16.3, "298 K": 19.5, "600 K": 23.2, "1000 K": 24.3}, "isochoric_specific_heat_at_298_K_J_per_g_K": 0.397, "mean_on_site_force_constant_N_per_m": {"Ba": 99, "Co": 195, "Ge": 579, "O": 224}, "rms_displacement_along_one_axis_at_298_K_Å": {"Ba": 0.094, "Co": 0.087, "Ge": 0.078, "O": 0.106}, "rms_displacement_along_one_axis_at_0_K_Å": {"Ba": 0.038, "Co": 0.043, "Ge": 0.037, "O": 0.062}, "rms_displacement_by_axis_at_298_K_Å": {"Ba": {"c": 0.092, "perpendicular to c": 0.096}, "Co": {"c": 0.096, "perpendicular to c": 0.082}, "Ge": {"c": 0.075, "perpendicular to c": 0.08}, "O": {"c": 0.095, "perpendicular to c": 0.111}}}, "structure": {"cell": {"a": 8.398, "c": 5.564}, "sites": [["Ba", "4e", 0.1653, 0.6653, 0.4923], ["Co", "2a", 0, 0, 0], ["Ge", "4e", 0.3592, 0.8592, 0.0397], ["O", "2c", 0, 0.5, 0.8411], ["O", "4e", 0.3616, 0.8616, 0.7297], ["O", "8f", 0.0795, 0.1843, 0.8123]], "relaxed_in": "r²SCAN+U (U = 2.3 eV on Co)", "starting_structure": "a measured one from the Crystallography Open Database"}, "ground_state": {"method": "r²SCAN+U", "program": "dft", "energy_above_hull_meV_per_atom": 0, "magnetic_order": "antiferromagnetic"}, "notes_on_the_results": {"notes": ["The zone's boundary is listed only where a wave doubles the cell. The softest mode there has 53% of its kinetic energy on Ba, 20% on O and 20% on Ge, and moves the atoms mostly along c.", "The forces are those of its calculated antiferromagnetic order at 0 K."]}, "run_times": {"this_property": ["r²SCAN+U single point, 93 runs (spin-polarised): from 29 s (24 atoms, 64 k-points) to 4.1 min (48 atoms, 32 k-points) on 16 vCPUs (AMD EPYC), summing to 2.4 h.", "PBEsol+U single point, 4 runs (24 atoms, spin-polarised): from 16 s (16 k-points, light settings) to 21 s (24 k-points) on 4 vCPUs (AMD EPYC), summing to 76 s.", "PBEsol+U single point (24 atoms, 175 k-points, spin-polarised): 33 s on 16 vCPUs (AMD EPYC).", "PBEsol+U search for the lowest filling of the orbitals, 2 runs (24 atoms, 8 k-points, spin-polarised, light settings): 16 to 44 s each on 4 vCPUs (AMD EPYC).", "PBEsol+U relaxation (24 atoms, 24 k-points, spin-polarised, 6 steps): 21 s on 16 vCPUs (AMD EPYC).", "PBEsol+U single point with band energies, 2 runs (24 atoms, 175 k-points, spin-polarised): 31 s (bands at 15 k-points) and 33 s (bands at 27 k-points) on 16 vCPUs (AMD EPYC).", "PBEsol+U DFPT permittivity and Born charges with their ground state (24 atoms, 54 k-points, 96-point k-mesh for the field's response in a reduced basis, spin-polarised): 9.6 min on 16 vCPUs (AMD EPYC).", "phonopy, phonon spectrum and thermal properties from given force constants (24 atoms): 5 s on 4 vCPUs (Intel Xeon).", "phonopy, phonon density of states from given force constants (24 atoms): 2 s on 4 vCPUs (Intel Xeon).", "phonopy, phonon dispersion from given force constants (24 atoms): 2 s on 4 vCPUs (Intel Xeon).", "Together these used 41 vCPU-hours."]}}